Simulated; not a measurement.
{"formula": "RbGa3S5", "space_group": "P2_1/c", "property": "refractive index and optical absorption", "method": {"name": "r²SCAN+rVV10 by independent particles, moved to HSE06's gap, without excitons, local fields, phonons or spin–orbit coupling", "program": "dft", "known_error": "In our tests on 54 crystals with direct gaps over 1.2 eV, it missed the refractive index measured below the gap by 3% on average, while Abbe numbers were about a quarter too high, and absorption near the edge was often only half the measured."}, "notes": ["The onsets share the error of HSE06's gap. In our tests on 150 semiconductors to which it gave 1 to 4 eV, HSE06 missed the measured gap by 0.3 eV on average, and was up to about 1 eV too narrow in ionic ones.", "The remaining notes are on the crystal's structure and ground state.", "The gap in r²SCAN+rVV10 is typically 20 to 30% too narrow, by our tests."], "structure": {"cell": {"a": 7.129, "b": 12.661, "c": 10.056, "beta": 101.97}, "sites": [["Rb", "4e", 0.1598, 0.1093, 0.4071], ["Ga", "4e", 0.2043, 0.0833, 0.8994], ["Ga", "4e", 0.2854, 0.666, 0.6243], ["Ga", "4e", 0.442, 0.6011, 0.2994], ["S", "4e", 0.057, 0.6405, 0.7461], ["S", "4e", 0.1868, 0.5999, 0.4079], ["S", "4e", 0.2814, 0.17, 0.0949], ["S", "4e", 0.3461, 0.6624, 0.0876], ["S", "4e", 0.4372, 0.0821, 0.7636]], "relaxed_in": "r²SCAN+rVV10", "starting_structure": "a calculated one from the Materials Project"}, "values": {"refractive_index_at_long_wavelengths": 2.15, "electronic_permittivity": 4.64, "refractive_index_at_589_nm": 2.23, "refractive_index_at_589_nm_by_polarisation": {"at 24° from c": 2.22, "along b": 2.23, "at 36° from a": 2.26}, "birefringence_at_long_wavelengths": 0.03, "birefringence_at_589_nm": 0.035, "abbe_number": 20, "onset_of_direct_absorption_at_1_per_μm_eV": 3.94, "onset_above_band_gap_eV": 0.16, "onset_of_direct_absorption_at_10_per_μm_eV": 4.52, "direct_absorption_at_589_nm_per_μm": 0, "efficiency_of_an_ideal_solar_cell_0.5_μm_thick_by_direct_absorption_percent": 0.1}, "ground_state": {"method": "r²SCAN+rVV10", "program": "dft", "energy_above_hull_meV_per_atom": 0, "magnetic_order": "none"}, "notes_on_the_results": {"notes": ["Every transition is moved up by 0.66 eV, which makes the least direct gap 3.78 eV, as in HSE06. That is also its band gap.", "The transition across r²SCAN+rVV10's least direct gap, at Γ, is weak: its Kane energy 2|p|²/m is 0.93 eV, as a mean over polarisations. The first transition at that point whose mean Kane energy is 1 eV or more lies 0.12 eV higher.", "Some polarisation reaches 1 per μm at 3.82 eV, and at 4.23 eV all of them do, a spread of 0.41 eV. The first polarisation lies along b and the last at 44° from a, 90° apart.", "Up to 11 eV, the mean ε₂, smoothed by 0.1 eV, has a peak of 7.9 at 6.9 eV."]}, "run_times": {"this_property": ["HSE06 single point with band energies (36 atoms, 6 k-points, bands at 6 k-points): 46 s on 32 vCPUs (AMD EPYC).", "r²SCAN+rVV10 single point with independent-particle optics (36 atoms, 24 k-points, 317 bands, k·p interpolation between the k-points): 65 s on 16 vCPUs (AMD EPYC).", "r²SCAN+rVV10 single point with independent-particle optics (36 atoms, 24 k-points, 1 k-point for the optics, 71 empty bands): 35 s on 16 vCPUs (AMD EPYC).", "Together these used 51 vCPU-minutes."]}}